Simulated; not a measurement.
{"formula": "AgAuSn2", "space_group": "R3m", "property": "Bader charges", "method": {"name": "r²SCAN, with Bader's analysis of the density", "program": "our DFT code", "known_error": "In our tests on over 100 crystals, our DFT code's and VASP's mean charges of an element differed by 0.01 e in the median, and by about 0.3 e at most, in perchlorates, where our DFT code's match a calculation with all the electrons."}, "notes": ["Sites are numbered by element in the order of the structure's list, and are given only where an element's atoms differ by 0.05 e or more.", "A Bader charge is not an oxidation state: in a salt it's usually smaller, and in an alloy it also counts how the atoms share the space.", "Our own script averages the atoms' charges, and gives any maximum of the density on a bond between two like atoms of a non-metal or metalloid to those atoms.", "Electrons between the atoms, as in an electride, count as an atom's unless the density has a maximum there.", "The values leave out spin–orbit coupling.", "The remaining notes are on the crystal's structure and ground state.", "r²SCAN puts grey tin, the reference for Sn, about 0.1 eV per atom too far below white tin, the metal (against the real difference in Mehl et al., arXiv:2010.07168). So a metal's formation energy can be about 0.1 eV too high for each Sn atom, as our fit to measured intermetallics also finds, with a wide scatter. That changes its energy above the hull only where elemental Sn is a competing phase."], "values": {"mean_charges_e": {"Ag": -0.1, "Au": -0.85, "Sn": 0.47}, "charges_of_unlike_sites_e": {"Sn1": 0.43, "Sn2": 0.52}, "mean_basin_volumes_Å3": {"Ag": 22.9, "Au": 24.9, "Sn": 23.3}}, "structure": {"cell": {"a": 4.381, "c": 17.041}, "sites": [["Ag", "3a", 0, 0, 0], ["Au", "3a", 0, 0, 0.1702], ["Sn", "3a", 0, 0, 0.5775], ["Sn", "3a", 0, 0, 0.7633]], "relaxed_in": "r²SCAN", "starting_structure": "a calculated one from the Alexandria database"}, "ground_state": {"method": "r²SCAN", "program": "our DFT code", "energy_above_hull_meV_per_atom": 114, "magnetic_order": "none"}, "run_times": {"this_property": ["Our DFT code, r²SCAN single point with Bader charges (4 atoms, 2,560 k-points): 61 s on 4 vCPUs (Intel Xeon)."]}}